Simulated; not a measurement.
{"formula": "CaFe3F9", "space_group": "P2_1/m", "property": "altermagnetism and spin splitting", "method": {"name": "r²SCAN+U (U = 2.5 eV on Fe)", "program": "dft", "known_error": "Its classing of a given order agreed with a second analysis for all 137 antiferromagnets in our tests, and r²SCAN overstated the largest splitting by 40% in the one metal that we set against photoemission (Yang et al., arXiv:2405.12575)."}, "notes": ["The splittings leave out spin–orbit coupling, and are between each band and the same band of the other spin at its k-point. A mean splitting is over a mesh of 251 k-points that is skewed to keep off the planes where symmetry allows no splitting. Bands are paired in order of energy, which understates a splitting where they cross.", "The remaining notes are on the crystal's structure and ground state.", "In our tests on five chlorides and bromides, the gap in r²SCAN with a U was up to 1.5 eV too narrow. We have tested no fluoride, whose gap may be several eV too narrow.", "r²SCAN+U can choose the wrong magnetic order, or give one to a crystal that really has none."], "values": {"is_altermagnet": true, "largest_spin_moment_within_a_sphere_μB": 4.05, "wave_type": "d", "mean_splitting_in_the_top_1_eV_of_filled_states_eV": 0.0, "mean_splitting_in_the_bottom_1_eV_of_empty_states_eV": 0.0, "largest_splitting_in_those_filled_states_eV": 0.001, "is_clearly_below_other_sorts_of_order": true, "best_other_order_less_best_altermagnet_meV_per_magnetic_atom": 0.9}, "structure": {"cell": {"a": 5.418, "b": 7.472, "c": 8.235, "beta": 94.02}, "sites": [["Ca", "2e", 0.0333, 0.25, 0.4271], ["Fe", "2a", 0, 0, 0], ["Fe", "4f", 0.4662, 0.0071, 0.6952], ["F", "2e", 0.0962, 0.25, 0.9738], ["F", "2e", 0.3123, 0.25, 0.649], ["F", "2e", 0.4016, 0.25, 0.3067], ["F", "4f", 0.1255, 0.5629, 0.789], ["F", "4f", 0.2481, 0.5481, 0.4738], ["F", "4f", 0.3149, 0.5509, 0.1076]], "relaxed_in": "r²SCAN+U (U = 2.5 eV on Fe)", "starting_structure": "a calculated one from the Alexandria database"}, "ground_state": {"method": "r²SCAN+U", "program": "dft", "energy_above_hull_meV_per_atom": 22, "magnetic_order": "antiferromagnetic"}, "notes_on_the_results": {"notes": ["In the calculated order, spins are parallel out to 3.26 Å, and opposed in all of the Fe2–Fe2 pairs at 3.63 Å and in all of the Fe1–Fe2 pairs at 3.69 Å. An element's sites are numbered as they come in the structure. The real crystal's pattern can be another.", "It is an altermagnet, of d-wave type. No translation or inversion takes one spin's atoms to the other's, but a twofold screw rotation does. So the two spins' bands are split, with a sign that changes across two surfaces through Γ. Of the orders that were searched, the best that isn't an altermagnet lies 0.9 meV per Fe higher. That compares the best order of each sort on the structure and k-points of the search's rougher runs, and so leaves out what each gains by relaxing. An order that alternates from cell to cell is no altermagnet. For each of the 7 distinct ways to double the cell, the one that is most like this order was also run, with no atom moved from this order's own relaxed structure. The lowest of those, which alternates across the (001) planes, lies 0.9 meV per Fe higher. The energy that is given for the best other order counts the lowest of the doubled cells too."]}, "run_times": {"this_property": ["r²SCAN+U single point with band energies (26 atoms, 126 k-points, bands at 125 k-points, spin-polarised): 57 s on 16 vCPUs (AMD EPYC).", "r²SCAN+U single point, 8 runs (spin-polarised): from 25 s (26 atoms, 64 k-points) to 2.0 min (52 atoms, 32 k-points) on 16 vCPUs (AMD EPYC), summing to 8.2 min.", "Together these used 2.4 vCPU-hours."]}}